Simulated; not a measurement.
{"title": "On fluorinated bixbyite In₂O₃(111), with 3.4 F per nm², one In atom takes 2 PMe₃", "sort": "ligand addition", "process": "A model of a step in thermal atomic layer etching. Materials and reagents are varied systematically, so this pair needn't be a known or workable etch.", "surface": "fluorinated bixbyite In₂O₃(111), with 3.4 F per nm². The reacting atom is one of the top In atoms, chosen for its bonds to F. It starts with 3 O and 3 F as neighbours, of which no F is terminal.", "notation": "Each energy is that of its equation's right side less the left, so it's negative where energy is released. What isn't in square brackets is a gas. PMe₃ is trimethylphosphine.", "series": [{"series": "On fluorides and fluorinated surfaces, a metal atom takes 2 PMe₃", "what_changes": "the surface", "here": "fluorinated bixbyite In₂O₃(111), with 3.4 F per nm²"}, {"series": "On fluorinated bixbyite In₂O₃(111), with 3.4 F per nm², one In atom takes 2 of a neutral base", "what_changes": "the ligand", "here": "PMe₃"}, {"series": "On fluorinated bixbyite In₂O₃(111), with 3.4 F per nm², one In atom takes one PMe₃ after another", "what_changes": "their number", "here": 2}], "method": {"slab": "The slab was cut from the bulk crystal, with 3 trilayers, of which the lowest is held. Some of the top layer's O were each exchanged for two F, at places that were sought with the learned potential PET-MAD and ranked in r²SCAN+rVV10. Its back has the same ending, which is held too. For this record DFT relaxed all but the 43 held atoms of the slab's 126 (In₄₈O₆₆F₁₂), in a periodic cell of 14.32 by 14.32 Å at 120° (1.78 nm²) that is 27.5 Å high.", "dft": "Plane-wave PAW DFT in our DFT code, with a cutoff of 570 eV (around which the plane waves fade out), a 2×2 mesh of k-points shifted from Γ by 0.5 and 0.5 of a step, Gaussian smearing of 0.02 eV and a dipole correction. Each gas is one molecule in a box, at the same cutoff. Structures were converged on r²SCAN+rVV10's own forces, to 0.03 eV/Å unless a doubt says otherwise, by our optimiser, in which a learned potential only chooses the next point. Each energy is then a single point with a search for lower electronic states, magnetic ones included. The values in HSE06-D3(BJ), rev-vdW-DF2, RPBE and ωB97M-V are such single points on r²SCAN+rVV10's structures, and not those methods' own minima or saddles. RPBE has no dispersion term, so can put a state that dispersion binds, as it does a large adsorbed molecule, far too high.", "search": "Each changed surface was searched with the potential PET-MAD-S 1.6, learned from r²SCAN without spin, with D3(BJ) added, in 144 to 576 relaxations from random starts, short hot dynamics, ligands placed anew and hops of anions. Only forms in which every ligand is whole and bonded to the reacting atom, and no other metal atom has moved by over 1.6 Å, were counted. Those counts include a deeper search, from new starts and with more moves of anions, for the surface without its In atom and 3 F. The vacancy was also searched without the limit on moves, which gained 0.1 eV at most. Molecules' shapes and spins were searched with the learned potential OrbMol-v2. DFT relaxed the lowest one or few of each, and its own lowest is given. A lower form may exist."}, "known_errors": ["This sort of step hasn't been checked against measurements on surfaces.", "A search with twice the effort and another seed led DFT to a form of one of the changed surfaces over 0.1 eV lower in 11 of 46 repeated cases (by up to 1.33 eV). Those repeats were made without any deeper search. On halides, slabs with 1.5 to 2.1 times the atoms changed 12 cases' energies by 0.076 eV on average (2.1% of their mean size), and by at most 0.22. VASP, on the same structures and where it found the same total moments, changed 26 cases' energies by 0.035 eV on average (1.3% of their mean size), and by at most 0.18. A finer k-mesh changed 24 cases' energies by 0.007 eV on average (0.2% of their mean size), and by at most 0.08.", "With two or more ligands on the atom, one search alone can miss a far lower form. ", "Molecules and crystals passed our check of the changes between like cases, against measured or tabulated enthalpies, which include the vibrations that these energies lack. r²SCAN+rVV10's mean errors, with their shares of the enthalpies' mean size, were 0.17 eV (5%) for 19 sublimations of halides, 0.10 eV (9%) for 13 gaseous dimers and adducts, 0.31 eV (33%) for 9 gas reactions that each exchange two to four F for Cl (half of it from InF₃ alone) and 0.33 eV (35%) for 4 reactions that form gaseous acetylacetonates. In the first two groups its values mostly lie above the enthalpies. On r²SCAN+rVV10's structures the four shares were 4, 8, 50 and 52% in HSE06-D3(BJ); 11, 10, 39 and 46% in rev-vdW-DF2; 43, 42, 41 and 53% in RPBE; 4, 5, 35 and 24% in ωB97M-V.", "Energies are electronic ones, extrapolated to no smearing, with no zero-point, thermal or entropy terms and no spin–orbit coupling. They hold for this slab and coverage, and the slab's size wasn't varied for this case.", "These are differences between minima. No barrier was calculated, nor any decomposition of the ligands, and each gas is the one written molecule, though some would condense or form larger ones."], "values": [{"quantity": "energy for the atom to leave as its plain halide", "definition": "[the starting surface] → [the surface without its In atom and 3 F] + InF₃", "eV": {"r²SCAN+rVV10": 6.65, "HSE06-D3(BJ)": 6.17, "rev-vdW-DF2": 5.54, "RPBE": 3.88, "ωB97M-V": 6.68}, "agreement": "The 4 methods with dispersion agree on the sign, and span 1.14 eV, or 17% of r²SCAN+rVV10's value. RPBE, without dispersion, has the same sign as r²SCAN+rVV10."}, {"quantity": "energy of the whole removal from this site", "definition": "[the starting surface] + 2 PMe₃ → [the surface without its In atom and 3 F] + InF₃(PMe₃)₂", "eV": {"r²SCAN+rVV10": 3.79, "HSE06-D3(BJ)": 3.4, "rev-vdW-DF2": 3.0, "RPBE": 1.94, "ωB97M-V": 4.03}, "agreement": "The 4 methods with dispersion agree on the sign, and span 1.03 eV, or 27% of r²SCAN+rVV10's value. RPBE, without dispersion, has the same sign as r²SCAN+rVV10."}], "notes": ["In 144 relaxations, from the site as it was prepared, the potential found no minimum for the In atom with 2 PMe₃ on it, or for a state on the way to it. Most often a ligand was no longer bonded to the reacting atom. So the values that need it aren't given.", "In the search for the surface with 1 PMe₃ on its In atom, the learned potential met a form 0.21 eV below its own lowest, in which a ligand was no longer bonded to the reacting atom, and which DFT didn't calculate. That form was passed over, so the state may be metastable."], "states": {"about": "All of these are r²SCAN+rVV10's, unless a key names another method. An atom's number is its place in the cell, and a bonded neighbour is any atom within about 1.3 times the sum of the covalent radii. A slab's gap and edges are those of the whole thin slab at its k-points, surface states and underside included, so they aren't the material's own. Those points omit Γ, so they can overstate even the slab's gap, and serve only to compare states. Where a molecule has no bound empty level, its LUMO is a state of its box. The dipole is the whole cell's, and is positive where its positive end is on top. Numbers differ from state to state. Positions are those of the reacting atom, its ligands and their bonded neighbours, or of the atoms around a vacancy, with the vacuum along +z.", "each": [{"state": "the starting surface", "formula": "In₄₈O₆₆F₁₂", "bonded_neighbours_Å": {"In102": "O85 2.11, O86 2.11, O84 2.11, F122 2.22, F123 2.22, F121 2.22"}, "bonds_that_tie_it_to_the_surface_Å": {"In102": [2.11, 2.11, 2.11, 2.22, 2.22, 2.22]}, "bader_charges_e": {"In102": 2.03}, "gap_eV": {"r²SCAN+rVV10": 1.99, "HSE06-D3(BJ)": 2.96}, "band_edges_from_the_vacuum_eV": {"r²SCAN+rVV10": {"highest_filled": -7.25, "lowest_empty": -5.26}, "HSE06-D3(BJ)": {"highest_filled": -7.94, "lowest_empty": -4.98}}, "dipole_e_Å": 0.04, "positions_Å": "O84 15.99 0.97 12.30; O85 14.33 -1.93 12.30; O86 12.65 0.96 12.30; In102 14.32 0.00 13.16; F121 14.38 1.89 14.32; F122 12.66 -0.89 14.32; F123 15.92 -0.99 14.32"}, {"state": "the surface with 1 PMe₃ on its In atom", "formula": "In₄₈PC₃H₉O₆₆F₁₂", "other_starts_relaxed_by_dft_lie_higher_by_eV": [0.0, 0.45], "bonded_neighbours_Å": {"In102": "O86 2.12, O85 2.12, O84 2.12, F121 2.55, F122 2.55, F123 2.55, P127 2.58"}, "bonds_that_tie_it_to_the_surface_Å": {"In102": [2.12, 2.12, 2.12, 2.55, 2.55, 2.55]}, "ligands'_bonds_to_metal_atoms_Å": ["PMe₃: P127–In102 2.58"], "rise_from_its_starting_place_Å": 0.22, "bader_charges_e": {"In102": 1.78, "P127": 1.83, "sum over the ligands": 0.4}, "gap_eV": {"r²SCAN+rVV10": 2.03, "HSE06-D3(BJ)": 2.99}, "dipole_e_Å": 0.9}, {"state": "PMe₃", "formula": "PC₃H₉", "bader_charges_e": {"P1": 1.6}}, {"state": "the surface without its In atom and 3 F", "formula": "In₄₇O₆₆F₉", "other_starts_relaxed_by_dft_lie_higher_by_eV": [0.38, 0.4, 0.47], "bonded_neighbours_Å": {"O86": "In110 2.06, In61 2.08, In100 2.13", "O85": "In109 2.06, In59 2.08, In101 2.13", "O84": "In108 2.06, In60 2.08, In99 2.13", "F120": "In110 2.12, In101 2.21", "F121": "In109 2.12, In99 2.21", "In110": "O86 2.06, O92 2.15, O89 2.15, O117 2.16, F120 2.12", "In109": "O85 2.06, O91 2.15, O88 2.15, O119 2.16, F121 2.12", "In108": "O84 2.06, O90 2.15, O87 2.15, O118 2.16, F122 2.12"}, "gap_eV": {"r²SCAN+rVV10": 1.71, "HSE06-D3(BJ)": 2.71}, "dipole_e_Å": 0.43, "positions_Å": "O84 16.06 0.93 12.23; O85 14.26 -1.97 12.23; O86 12.65 1.04 12.23; In108 16.14 2.71 13.27; In109 15.75 -2.93 13.27; In110 11.07 0.22 13.27; F120 12.13 -1.15 14.48; F121 16.41 -1.32 14.48"}, {"state": "InF₃(PMe₃)₂", "formula": "InP₂C₆H₁₈F₃", "bonded_neighbours_Å": {"In1": "F4 2.00, F3 2.03, F2 2.03, P18 2.60, P5 2.60"}, "bader_charges_e": {"In1": 1.81, "F2": -0.79, "F3": -0.79, "F4": -0.78, "P5": 1.78, "P18": 1.78}, "homo_lumo_gap_eV": {"r²SCAN+rVV10": 5.52, "HSE06-D3(BJ)": 6.13}, "positions_Å": "In1 11.00 9.47 9.42; F2 11.50 11.24 8.56; F3 9.94 8.15 8.30; F4 11.53 9.05 11.30; P5 8.70 10.55 9.97; C6 7.98 11.12 8.41; C7 7.46 9.43 10.68; C8 8.71 12.01 11.05; H9 7.88 10.26 7.74; H10 7.01 11.59 8.56; H11 8.67 11.83 7.95; H12 7.79 9.10 11.67; H13 7.38 8.56 10.04; H14 6.48 9.91 10.77; H15 7.72 12.45 11.15; H16 9.08 11.73 12.04; H17 9.40 12.74 10.63; P18 13.17 8.58 8.30; C19 14.67 9.49 8.77; C20 13.58 6.82 8.52; C21 13.01 8.81 6.51; H22 14.87 9.34 9.83; H23 14.49 10.55 8.60; H24 15.54 9.16 8.19; H25 14.47 6.54 7.95; H26 12.73 6.22 8.19; H27 13.75 6.62 9.58; H28 13.91 8.49 5.98; H29 12.83 9.87 6.32; H30 12.15 8.24 6.16"}, {"state": "InF₃", "formula": "InF₃", "bonded_neighbours_Å": {"In1": "F4 1.92, F3 1.92, F2 1.92"}, "bader_charges_e": {"In1": 2.05, "F4": -0.68}}]}, "run_times": ["r²SCAN+rVV10 relaxation in our DFT code, with the learned potential PET-MAD choosing the steps, 12 runs (122 to 139 atoms): 87 to 430 s each on 16 vCPUs (AMD EPYC, Intel Xeon).", "r²SCAN+rVV10 single point in our DFT code, with a search for lower electronic states, 12 runs (122 to 139 atoms): 194 to 551 s each on 16 vCPUs (AMD EPYC, Intel Xeon).", "search for low forms with the learned potential PET-MAD and D3(BJ), 6 runs (122 to 139 atoms): 1,473 to 3,901 s each on 16 vCPUs (AMD EPYC, Intel Xeon).", "search for low forms with the learned potential PET-MAD and D3(BJ) (126 atoms): 1,986 s on 32 vCPUs (AMD EPYC).", "rev-vdW-DF2 single point in our DFT code, with a search for lower electronic states, 4 runs (122 to 139 atoms): 163 to 224 s each on 16 vCPUs (AMD EPYC).", "RPBE single point in our DFT code, with a search for lower electronic states, 4 runs (122 to 139 atoms): 143 to 243 s each on 16 vCPUs (AMD EPYC).", "HSE06-D3(BJ) single point in our DFT code, with a search for lower electronic states, 2 runs (122 to 126 atoms): 30 to 31 s each on one H200.", "ωB97M-V single point in our DFT code, with a search for lower electronic states, 2 runs (122 to 126 atoms): 99 to 112 s each on one H200.", "HSE06-D3(BJ) single point in our DFT code, with a search for lower electronic states (139 atoms): 2,217 s on 32 vCPUs (AMD EPYC 9755).", "ωB97M-V single point in our DFT code, with a search for lower electronic states (139 atoms): 7,527 s on 32 vCPUs (AMD EPYC 9755).", "search for a molecule's low forms with the learned potential OrbMol-v2, 3 runs (4 to 30 atoms): 17 to 120 s each on 8 vCPUs (AMD EPYC).", "r²SCAN+rVV10 relaxation of a molecule in our DFT code, with the learned potential OrbMol-v2 choosing the steps, 3 runs (4 to 30 atoms): 20 to 60 s each on 16 vCPUs (AMD EPYC).", "r²SCAN+rVV10 single point of a molecule in our DFT code, with a search for lower electronic states, 2 runs (4 to 13 atoms): 34 to 38 s each on 8 vCPUs (AMD EPYC).", "rev-vdW-DF2 single point of a molecule in our DFT code, with a search for lower electronic states, 2 runs (4 to 13 atoms): 21 to 22 s each on 8 vCPUs (AMD EPYC).", "RPBE single point of a molecule in our DFT code, with a search for lower electronic states, 2 runs (4 to 13 atoms): 11 to 13 s each on 8 vCPUs (AMD EPYC).", "HSE06-D3(BJ) single point of a molecule in our DFT code, with a search for lower electronic states, 2 runs (4 to 13 atoms): 23 to 32 s each on 8 vCPUs (AMD EPYC).", "ωB97M-V single point of a molecule in our DFT code, with a search for lower electronic states, 2 runs (4 to 13 atoms): 58 to 83 s each on 8 vCPUs (AMD EPYC).", "HSE06-D3(BJ) single point in our DFT code, with a search for lower electronic states (122 atoms): 34 s on one H100.", "ωB97M-V single point in our DFT code, with a search for lower electronic states (122 atoms): 114 s on one H100.", "r²SCAN+rVV10 single point of a molecule in our DFT code, with a search for lower electronic states (30 atoms): 85 s on 16 vCPUs (Intel Xeon).", "rev-vdW-DF2 single point of a molecule in our DFT code, with a search for lower electronic states (30 atoms): 91 s on 16 vCPUs (AMD EPYC 9755).", "RPBE single point of a molecule in our DFT code, with a search for lower electronic states (30 atoms): 61 s on 16 vCPUs (Intel Xeon).", "HSE06-D3(BJ) single point of a molecule in our DFT code, with a search for lower electronic states (30 atoms): 237 s on 16 vCPUs (Intel Xeon).", "a run of our DFT code that needed more memory (30 atoms): 104 s on 16 vCPUs (AMD EPYC).", "ωB97M-V single point of a molecule in our DFT code, with a search for lower electronic states (30 atoms): 436 s on 32 vCPUs (AMD EPYC 9755)."]}